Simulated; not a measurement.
{"series": "Core levels of the products of the adsorption of SiHCl3 on metals with adsorbed O", "what_changes": "the metal, with its usual cover of O", "about": "These values are gathered from the members' own records, and the series may have further members that aren't given here. A pair of members is compared in the methods that have both. The methods disagree on it if two put it in opposite orders, each by more than any stated margin, and it's otherwise too close to tell if one is within that margin. Signs are counted likewise. A percentage is null where the mean size is within the margin. Agreement between methods doesn't show that they're right.", "quantities": [{"quantity": "Si 2p3/2 binding energy from the Fermi level, in eV", "methods_and_checks": ["Plane-wave PAW DFT in VASP 6.6.1, as the difference of total energies with and without a core hole, corrected on a surface for the hole's periodic images. Each functional takes the same structure, which r²SCAN+rVV10 in our DFT code relaxed, mostly from a learned potential's proposal. Each element's binding energies are tied to one measured line, so the functionals' agreement on their size shows little, and it's their changes between members that test them. The runs have a frozen core, and on our test molecules r²SCAN's 2p shifts of Al, Si, P and S were on average 6 to 7% larger than all-electron PySCF's, by up to 0.6 eV, and some metals' were off by as large a share or more. A small shift whose initial- and final-state parts nearly cancel can be off by a larger one. A member with unlike atoms of an element gives the sort that its note names. Unless the quantity names an element, that atom can be of another element from one member to the next, as the one that binds comes first. Outside metals each face has its own zero, its vacuum level, so a change of binding energy between faces includes that of their potentials, and spectra wouldn't show it as it stands. Members can differ in their site and coverage, and their own records have the known errors."], "members": [{"member": "Mo(110), with half a layer of O in threefold hollows (2×1)", "note": "2p3/2 of Si in Cl2HSi, bonded to H and 2 Cl, and to O of the surface; its sort is unchecked against measurements", "r²SCAN": 102.85, "RPBE": 102.71, "PBEsol": 102.64}, {"member": "Ru(0001), with a quarter layer of O in hcp hollows (2×2)", "note": "2p3/2 of Si in Cl2Si, bonded to 2 Cl, and to O and Ru of the surface; its sort is unchecked against measurements", "r²SCAN": 100.65, "RPBE": 100.63, "PBEsol": 100.65}, {"member": "Ir(111), with a quarter layer of O in fcc hollows (2×2)", "note": "2p3/2 of Si in Cl2Si, bonded to 2 Cl, and to O and Ir of the surface; its sort is unchecked against measurements", "r²SCAN": 101.38, "RPBE": 101.34, "PBEsol": 101.35}], "agreement": {"margin": 0.1, "all methods": {"on_each_member's_sign": {"agree": 3, "disagree": 0}, "on_each_pair's_order": {"agree": 3, "disagree": 0}}, "RPBE against r²SCAN": {"on_each_member's_sign": {"agree": 3, "disagree": 0}, "on_each_pair's_order": {"agree": 3, "disagree": 0}, "mean_difference": -0.0667, "mean_absolute_difference_as_percent_of_the_mean_size": 0.1, "mean_absolute_difference_in_changes_between_members_as_percent_of_their_mean_size": 5.5}, "PBEsol against r²SCAN": {"on_each_member's_sign": {"agree": 3, "disagree": 0}, "on_each_pair's_order": {"agree": 3, "disagree": 0}, "mean_difference": -0.08, "mean_absolute_difference_as_percent_of_the_mean_size": 0.1, "mean_absolute_difference_in_changes_between_members_as_percent_of_their_mean_size": 9.5}}}, {"quantity": "shift from free SiHCl3's Si bonded to H and 3 Cl, in eV", "methods_and_checks": ["Plane-wave PAW DFT in VASP 6.6.1, as the difference of total energies with and without a core hole, corrected on a surface for the hole's periodic images. Each functional takes the same structure, which r²SCAN+rVV10 in our DFT code relaxed, mostly from a learned potential's proposal. Each element's binding energies are tied to one measured line, so the functionals' agreement on their size shows little, and it's their changes between members that test them. The runs have a frozen core, and on our test molecules r²SCAN's 2p shifts of Al, Si, P and S were on average 6 to 7% larger than all-electron PySCF's, by up to 0.6 eV, and some metals' were off by as large a share or more. A small shift whose initial- and final-state parts nearly cancel can be off by a larger one. A member with unlike atoms of an element gives the sort that its note names. Unless the quantity names an element, that atom can be of another element from one member to the next, as the one that binds comes first. Outside metals each face has its own zero, its vacuum level, so a change of binding energy between faces includes that of their potentials, and spectra wouldn't show it as it stands. Members can differ in their site and coverage, and their own records have the known errors."], "members": [{"member": "Mo(110), with half a layer of O in threefold hollows (2×1)", "note": "2p3/2 of Si in Cl2HSi, bonded to H and 2 Cl, and to O of the surface; counted from free SiHCl3's Si bonded to H and 3 Cl; its sort is unchecked against measurements", "r²SCAN": -1.6, "RPBE": -1.71, "PBEsol": -1.59}, {"member": "Ru(0001), with a quarter layer of O in hcp hollows (2×2)", "note": "2p3/2 of Si in Cl2Si, bonded to 2 Cl, and to O and Ru of the surface; counted from free SiHCl3's Si bonded to H and 3 Cl; its sort is unchecked against measurements", "r²SCAN": -3.69, "RPBE": -3.67, "PBEsol": -3.43}, {"member": "Ir(111), with a quarter layer of O in fcc hollows (2×2)", "note": "2p3/2 of Si in Cl2Si, bonded to 2 Cl, and to O and Ir of the surface; counted from free SiHCl3's Si bonded to H and 3 Cl; its sort is unchecked against measurements", "r²SCAN": -2.45, "RPBE": -2.51, "PBEsol": -2.3}], "agreement": {"margin": 0.1, "all methods": {"on_each_member's_sign": {"agree": 3, "disagree": 0}, "on_each_pair's_order": {"agree": 3, "disagree": 0}}, "RPBE against r²SCAN": {"on_each_member's_sign": {"agree": 3, "disagree": 0}, "on_each_pair's_order": {"agree": 3, "disagree": 0}, "mean_difference": -0.05, "mean_absolute_difference_as_percent_of_the_mean_size": 2.5, "mean_absolute_difference_in_changes_between_members_as_percent_of_their_mean_size": 6.2}, "PBEsol against r²SCAN": {"on_each_member's_sign": {"agree": 3, "disagree": 0}, "on_each_pair's_order": {"agree": 3, "disagree": 0}, "mean_difference": 0.14, "mean_absolute_difference_as_percent_of_the_mean_size": 5.4, "mean_absolute_difference_in_changes_between_members_as_percent_of_their_mean_size": 12.0}}}, {"quantity": "Cl 2p3/2 binding energy from the Fermi level, in eV", "methods_and_checks": ["Plane-wave PAW DFT in VASP 6.6.1, as the difference of total energies with and without a core hole, corrected on a surface for the hole's periodic images. Each functional takes the same structure, which r²SCAN+rVV10 in our DFT code relaxed, mostly from a learned potential's proposal. Each element's binding energies are tied to one measured line, so the functionals' agreement on their size shows little, and it's their changes between members that test them. The runs have a frozen core, and on our test molecules r²SCAN's 2p shifts of Al, Si, P and S were on average 6 to 7% larger than all-electron PySCF's, by up to 0.6 eV, and some metals' were off by as large a share or more. A small shift whose initial- and final-state parts nearly cancel can be off by a larger one. A member with unlike atoms of an element gives the sort that its note names. Unless the quantity names an element, that atom can be of another element from one member to the next, as the one that binds comes first. Outside metals each face has its own zero, its vacuum level, so a change of binding energy between faces includes that of their potentials, and spectra wouldn't show it as it stands. Members can differ in their site and coverage, and their own records have the known errors."], "members": [{"member": "Mo(110), with half a layer of O in threefold hollows (2×1)", "note": "2p3/2 of Cl, bonded to 3 Mo of the surface; its sort is unchecked against measurements", "r²SCAN": 199.09, "RPBE": 199.13, "PBEsol": 199.18}, {"member": "Ru(0001), with a quarter layer of O in hcp hollows (2×2)", "note": "2p3/2 of Cl, bonded to 3 Ru of the surface; its sort is unchecked against measurements", "r²SCAN": 198.64, "RPBE": 198.72, "PBEsol": 198.8}, {"member": "Ir(111), with a quarter layer of O in fcc hollows (2×2)", "note": "2p3/2 of Cl, bonded to Ir of the surface; its sort is unchecked against measurements", "r²SCAN": 197.29, "RPBE": 197.42, "PBEsol": 197.49}], "agreement": {"margin": 0.1, "all methods": {"on_each_member's_sign": {"agree": 3, "disagree": 0}, "on_each_pair's_order": {"agree": 3, "disagree": 0}}, "RPBE against r²SCAN": {"on_each_member's_sign": {"agree": 3, "disagree": 0}, "on_each_pair's_order": {"agree": 3, "disagree": 0}, "mean_difference": 0.0833, "mean_absolute_difference_as_percent_of_the_mean_size": 0.0, "mean_absolute_difference_in_changes_between_members_as_percent_of_their_mean_size": 5.0}, "PBEsol against r²SCAN": {"on_each_member's_sign": {"agree": 3, "disagree": 0}, "on_each_pair's_order": {"agree": 3, "disagree": 0}, "mean_difference": 0.15, "mean_absolute_difference_as_percent_of_the_mean_size": 0.1, "mean_absolute_difference_in_changes_between_members_as_percent_of_their_mean_size": 6.1}}}, {"quantity": "shift from free SiHCl3's Cl bonded to Si, in eV", "methods_and_checks": ["Plane-wave PAW DFT in VASP 6.6.1, as the difference of total energies with and without a core hole, corrected on a surface for the hole's periodic images. Each functional takes the same structure, which r²SCAN+rVV10 in our DFT code relaxed, mostly from a learned potential's proposal. Each element's binding energies are tied to one measured line, so the functionals' agreement on their size shows little, and it's their changes between members that test them. The runs have a frozen core, and on our test molecules r²SCAN's 2p shifts of Al, Si, P and S were on average 6 to 7% larger than all-electron PySCF's, by up to 0.6 eV, and some metals' were off by as large a share or more. A small shift whose initial- and final-state parts nearly cancel can be off by a larger one. A member with unlike atoms of an element gives the sort that its note names. Unless the quantity names an element, that atom can be of another element from one member to the next, as the one that binds comes first. Outside metals each face has its own zero, its vacuum level, so a change of binding energy between faces includes that of their potentials, and spectra wouldn't show it as it stands. Members can differ in their site and coverage, and their own records have the known errors."], "members": [{"member": "Mo(110), with half a layer of O in threefold hollows (2×1)", "note": "2p3/2 of Cl, bonded to 3 Mo of the surface; counted from free SiHCl3's Cl bonded to Si; its sort is unchecked against measurements", "r²SCAN": -2.42, "RPBE": -2.48, "PBEsol": -2.25}, {"member": "Ru(0001), with a quarter layer of O in hcp hollows (2×2)", "note": "2p3/2 of Cl, bonded to 3 Ru of the surface; counted from free SiHCl3's Cl bonded to Si; its sort is unchecked against measurements", "r²SCAN": -2.76, "RPBE": -2.77, "PBEsol": -2.49}, {"member": "Ir(111), with a quarter layer of O in fcc hollows (2×2)", "note": "2p3/2 of Cl, bonded to Ir of the surface; counted from free SiHCl3's Cl bonded to Si; its sort is unchecked against measurements", "r²SCAN": -3.6, "RPBE": -3.62, "PBEsol": -3.37}], "agreement": {"margin": 0.1, "all methods": {"on_each_member's_sign": {"agree": 3, "disagree": 0}, "on_each_pair's_order": {"agree": 3, "disagree": 0}}, "RPBE against r²SCAN": {"on_each_member's_sign": {"agree": 3, "disagree": 0}, "on_each_pair's_order": {"agree": 3, "disagree": 0}, "mean_difference": -0.03, "mean_absolute_difference_as_percent_of_the_mean_size": 1.0, "mean_absolute_difference_in_changes_between_members_as_percent_of_their_mean_size": 4.2}, "PBEsol against r²SCAN": {"on_each_member's_sign": {"agree": 3, "disagree": 0}, "on_each_pair's_order": {"agree": 3, "disagree": 0}, "mean_difference": 0.223, "mean_absolute_difference_as_percent_of_the_mean_size": 7.6, "mean_absolute_difference_in_changes_between_members_as_percent_of_their_mean_size": 8.5}}}, {"quantity": "shift from the substrate's own line, of a surface atom that the species has changed, in eV", "methods_and_checks": ["Plane-wave PAW DFT in VASP 6.6.1, as the difference of total energies with and without a core hole, corrected on a surface for the hole's periodic images. Each functional takes the same structure, which r²SCAN+rVV10 in our DFT code relaxed, mostly from a learned potential's proposal. Each element's binding energies are tied to one measured line, so the functionals' agreement on their size shows little, and it's their changes between members that test them. The runs have a frozen core, and on our test molecules r²SCAN's 2p shifts of Al, Si, P and S were on average 6 to 7% larger than all-electron PySCF's, by up to 0.6 eV, and some metals' were off by as large a share or more. A small shift whose initial- and final-state parts nearly cancel can be off by a larger one. A member with unlike atoms of an element gives the sort that its note names. Unless the quantity names an element, that atom can be of another element from one member to the next, as the one that binds comes first. Outside metals each face has its own zero, its vacuum level, so a change of binding energy between faces includes that of their potentials, and spectra wouldn't show it as it stands. Members can differ in their site and coverage, and their own records have the known errors."], "members": [{"member": "Mo(110), with half a layer of O in threefold hollows (2×1)", "note": "3d5/2 of surface Mo bonded to O and 10 Mo, and to Cl of the species; its sort is unchecked against measurements", "r²SCAN": 0.21, "RPBE": 0.16, "PBEsol": 0.16}, {"member": "Ru(0001), with a quarter layer of O in hcp hollows (2×2)", "note": "3d5/2 of surface Ru bonded to H and 9 Ru, and to Si of the species; its sort is unchecked against measurements", "r²SCAN": -0.25, "RPBE": -0.24, "PBEsol": -0.26}, {"member": "Ir(111), with a quarter layer of O in fcc hollows (2×2)", "note": "4f7/2 of surface Ir bonded to 9 Ir, and to Si of the species; its sort is unchecked against measurements", "r²SCAN": -0.2, "RPBE": -0.21, "PBEsol": -0.22}], "agreement": {"margin": 0.1, "all methods": {"on_each_member's_sign": {"agree": 3, "disagree": 0}, "on_each_pair's_order": {"agree": 2, "disagree": 0, "too_close_to_tell": 1}}, "RPBE against r²SCAN": {"on_each_member's_sign": {"agree": 3, "disagree": 0}, "on_each_pair's_order": {"agree": 2, "disagree": 0, "too_close_to_tell": 1}, "mean_difference": -0.0167, "mean_absolute_difference_as_percent_of_the_mean_size": 10.6, "mean_absolute_difference_in_changes_between_members_as_percent_of_their_mean_size": 13.0}, "PBEsol against r²SCAN": {"on_each_member's_sign": {"agree": 3, "disagree": 0}, "on_each_pair's_order": {"agree": 2, "disagree": 0, "too_close_to_tell": 1}, "mean_difference": -0.0267, "mean_absolute_difference_as_percent_of_the_mean_size": 12.1, "mean_absolute_difference_in_changes_between_members_as_percent_of_their_mean_size": 8.7}}}]}